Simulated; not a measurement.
{"title": "Selective deposition: binding and first reactions of Mo(PhEt)₂ [bis(ethylbenzene)molybdenum] on amorphous Al₂O₃ with 7.2 F per nm²", "notation": "A star marks what is bound to the surface. PhEt is ethylbenzene.", "series": [{"series": "Selective deposition: Mo(PhEt)₂ [bis(ethylbenzene)molybdenum] on each surface", "what_changes": "the surface"}, {"series": "Selective deposition: each precursor on amorphous Al₂O₃ with 7.2 F per nm²", "what_changes": "the precursor"}], "method": {"slab": "The slab was cut from a glass that the learned potential PET-MAD-S 1.6 quenched from the melt, and that r²SCAN+rVV10 relaxed to zero stress. Its lower part is held, and carries three split water molecules. That potential placed the water, and annealed the slab, and r²SCAN+rVV10 then chose among several forms. The top's F atoms took the places of the hydroxyls from four split water molecules. The cell holds 2 copies of that patch, and the counts and areas in its description are for one. For this record DFT relaxed all but the 104 held atoms of the slab's 206 (Al₇₂H₁₂O₁₀₆F₁₆), in a periodic cell of 14.95 by 14.84 Å at 92° (2.22 nm²) that is 35 Å high.", "dft": "Plane-wave PAW DFT, with a cutoff of 570 eV (around which the plane waves fade out), the Γ point alone, Gaussian smearing of 0.01 eV and a dipole correction. Each gas is one molecule in a box, at the same cutoff. Structures were converged on r²SCAN+rVV10's own forces, to 0.03 eV/Å unless a doubt says otherwise, by our optimiser, in which a learned potential only chooses the next point. Each energy is then a single point with a search for lower electronic states, magnetic ones included. The values in HSE06-D3(BJ), optB88-vdW and rev-vdW-DF2 are such single points on r²SCAN+rVV10's structures, and not those methods' own minima or saddles. ωB97M-V was run only where r²SCAN+rVV10 gives the slab a gap of over 1.2 eV in all the states concerned.", "search_for_poses": "Poses of the whole molecule were proposed by the learned potential PET-MAD-S 1.6.0 and another learned potential, from 240 starts and by brief heating. DFT relaxed 7 of the lowest. The bound state is the lowest that stayed whole, of those and of the reactions' own starts, and a lower one may exist.", "search_for_reactions": "The sorts of reaction were chosen by rule, from the molecule's groups and the face's sites. Each was searched with the potential PET-MAD (PET-MAD-S 1.6, learned from r²SCAN without spin), with D3(BJ) added, from many docked starts at a few sites of each kind and from the lowest poses, by climbing from half-made bonds and by driving them. A second search with a learned potential proposed further paths. DFT followed the likeliest paths of the likeliest sorts, going by their tops and by how firmly their products are held. A product is its own path's, and a lower one may lie at another site. A saddle has a negative curvature in DFT, and was followed down on both sides. No barrier was searched for between the gas, the bound state and a path's own start. A lower path, or another reaction altogether, may exist.", "warnings": "The optimiser's points go through the program's interface for dynamics, which can warn of a trajectory's energy whenever the search jumps to an unrelated structure. A real change of electronic state at a given structure shows against its single point, and is then listed as a doubt.", "states": "All of these are r²SCAN+rVV10's, unless a key names another method. An atom's number is its place in the cell, and a bonded neighbour is any atom within about 1.3 times the sum of the covalent radii, which at a saddle can be a mere contact. Energies count from the surface before the step, with any arriving gas far away. An imaginary wavenumber is from DFT's curvature along a direction that the optimiser's model gave, so its size is a lower limit. Atoms' moments are Hirshfeld's. A slab's gap and edges are those of the whole thin slab at its k-points, surface states and underside included, so they aren't the material's own. Where a molecule has no bound empty level, its LUMO is a state of its box. The dipole is the whole cell's, and is positive where its positive end is on top. Lists of vibrations hold the other atoms still, and so can give a smaller imaginary one. Positions are those of the molecule and the atoms that hold it, with the vacuum along +z."}, "known_errors": ["This method's transition states missed our check against measurements: r²SCAN+rVV10 put 18 of 19, mostly of small molecules on silicon and metals, lower against the gas than experiments do, and was off by 0.38 eV on average (76% of their mean size, or 3.7 decades in a rate at 250 °C), and rev-vdW-DF2 by 0.30 eV (59%). A second check judged r²SCAN+rVV10's mean errors by pass marks that we fixed beforehand. Its measurements are mostly of small molecules, and its desorptions mostly of weakly bound ones, near 200 K. The 55 free-energy barriers to desorption from metals were 22% off, mostly too high, which passes, but is no better than guessing one value for all (rev-vdW-DF2 was 30% off, mostly too low, and misses). Without Au and Ag r²SCAN+rVV10's error is 32%, which would miss. The 31 on bare oxides and graphite were 18% off, which passes (rev-vdW-DF2 was 29% off, and misses). The 20 prefactors of desorption were 1.5 decades off, mostly too high, which only just passes, but is no better than guessing one value for all. The 16 free-energy barriers to a first reaction on metals were 26% off, mostly too low, which misses (rev-vdW-DF2 was 26% off, mostly too low, and misses). The 14 free-energy barriers to a layer's decomposition on metals were 51% off, mostly too high, which misses, and is no better than guessing one value for all (rev-vdW-DF2 was 50% off, and misses). The worst was four times too high, in a perfect layer that left its fragments no free site, and 3 more layers gave no value. The 10 chances that a precursor reacts at a collision were 4.2 decades off, too high in 8, which misses, and is no better than guessing one value for all (rev-vdW-DF2 was 4.0 decades off, too high in 8, and misses). About half of those references are our estimates from the dose that saturates a face, whereas the calculation is for its best site. The 12 chances that H₂ or CH₄ reacts at a collision with a metal were 1.6 decades off, too high in 12, which passes (rev-vdW-DF2 was 1.0 decades off, too high in 10, and passes). The 43 full layers' densities were 27% off, which misses. On metals the outcome was right for 42 of 43 molecules that react on heating, and 18 of 27 that leave whole, which misses. Another 5 of its slowest cases hadn't ended. No rate was checked for a precursor of Mo, Ru or Hf, on a native oxide, or for any precursor on a layer.", "In r²SCAN+rVV10, 39 bound states moved by 0.02 eV on average (1% of the binding), and by 0.2 eV at most. The tops of 34 fastest reactions moved by 0.11 eV (11% of the barrier): four were lower by 0.1 to 0.5 eV, and three were higher, the worst by 0.8 and 1.2 eV. Once a slower reaction's top fell by 0.5 eV, which made it the fastest. Both searches share their potentials and their rules for sites, so they can miss the same path.", "Outside the rates, energies are electronic ones, extrapolated to no smearing, with no zero-point, thermal or entropy terms and no spin–orbit coupling. They hold for this slab and coverage, and the slab's size wasn't varied for this case.", "The face is one ideal slab, without steps, defects or impurities other than any that its description names, and it carries one such molecule in each cell.", "These are calculated steps on ideal slabs, and no forecast of whether or where a film grows, even where the methods agree. A rule that we built on such steps called 22 of 50 published cases of selective deposition rightly (44%), where always saying “no selectivity” gets 25.", "The fluorinated Al₂O₃ slab isn't in its lowest form. The values here count from the slab as it was prepared, unless they say otherwise."], "doubts": ["This is one patch of 1.1 nm² of one glass, whose sites differ from each other and from other patches'.", "Some of these results are doubtful; see the notes after them."], "binding": {"value": {"quantity": "adsorption energy, which is negative where it binds. With its sign turned it's the barrier to desorption, if none lies in the way of adsorption", "eV": {"r²SCAN+rVV10": -1.3, "HSE06-D3(BJ)": -1.4, "optB88-vdW": -1.43, "rev-vdW-DF2": -1.16}, "agreement": "The slab's 4 methods with dispersion agree on the sign, and span 0.27 eV, or 21% of r²SCAN+rVV10's value."}, "relaxed_poses_above_the_lowest_in_r²SCAN+rVV10_eV": "0.00, 0.00, 0.20, 0.26, 0.32, 0.39, 2.12. These are the relaxations' own energies, before any search for a lower magnetic state.", "held_by": "1 bond between its C and the face's Al", "shortest_distances_Å": {"its C to the face's Al": 2.26}, "states": {"the surface alone": {"bonded_neighbours_Å": {"Al177": "F141 1.79, O161 1.80, O155 1.88, O179 1.88, O111 1.88"}, "bader_charges_e": {"Al177": 2.6}, "gap_eV": {"r²SCAN+rVV10": 4.52, "HSE06-D3(BJ)": 5.56}, "band_edges_from_the_vacuum_eV": {"r²SCAN+rVV10": {"highest_filled": -8.39, "lowest_empty": -3.87}, "HSE06-D3(BJ)": {"highest_filled": -9.28, "lowest_empty": -3.72}}, "dipole_e_Å": -2.7}, "the free molecule": {"bonded_neighbours_Å": {"Mo207": "12 C at 2.27 to 2.29", "C212": "H222 1.08, C211 1.42, C213 1.42, Mo207 2.28", "C213": "H223 1.08, C214 1.42, C212 1.42, Mo207 2.27"}, "bader_charges_e": {"Mo207": 1.01, "C212": -0.11, "C213": -0.11}, "homo_lumo_gap_eV": {"r²SCAN+rVV10": 1.87, "HSE06-D3(BJ)": 2.75}}, "the bound molecule": {"bonded_neighbours_Å": {"Al177": "F141 1.82, O161 1.83, O179 1.89, O155 1.93, O111 2.23, C212 2.26", "Mo207": "12 C at 2.20 to 2.31", "C212": "H222 1.09, C211 1.45, C213 1.46, Al177 2.26, Mo207 2.26", "C213": "H223 1.08, C214 1.42, C212 1.46, Mo207 2.20"}, "bader_charges_e": {"Al177": 2.58, "Mo207": 1.07, "C212": -0.44, "C213": -0.16, "sum over the atoms from the gas": 0.1}, "gap_eV": {"r²SCAN+rVV10": 0.81, "HSE06-D3(BJ)": 1.53}, "dipole_e_Å": -1.53}}, "vibrations": {"method": "r²SCAN+rVV10, harmonic, with imaginary wavenumbers written as negative", "moving_atoms": "C16H20Mo", "zero_point_energy_less_the_reactants_eV": 0.05, "wavenumbers_per_cm": [3180, 3174, 3170, 3170, 3166, 3164, 3155, 3152, 3148, 3116, 3105, 3104, 3103, 3100, 3064, 3045, 3030, 3026, 3021, 3001, 1537, 1519, 1500, 1493, 1491, 1490, 1483, 1480, 1475, 1463, 1450, 1437, 1429, 1411, 1400, 1397, 1396, 1368, 1345, 1336, 1334, 1301, 1278, 1263, 1219, 1197, 1164, 1158, 1153, 1138, 1092, 1088, 1084, 1071, 1027, 1025, 1020, 1008, 1002, 991, 970, 970, 944, 939, 913, 912, 898, 883, 864, 858, 838, 810, 790, 779, 771, 763, 677, 644, 615, 608, 577, 550, 508, 487, 472, 441, 430, 404, 393, 375, 373, 342, 330, 312, 257, 245, 240, 216, 174, 166, 113, 99, 83, 72, 66, 63, 48, 30, 27, 15, 7]}, "positions_Å": "O111 4.98 11.95 13.51; F141 5.30 11.09 15.86; O155 7.28 12.68 14.81; O161 5.79 14.60 15.02; Al177 5.48 12.86 15.48; O179 3.61 13.17 15.41; Mo207 6.82 13.72 19.55; C208 7.35 17.64 18.81; C209 6.28 16.84 18.08; C210 6.54 15.36 17.98; C211 5.45 14.45 17.98; C212 5.67 13.04 17.72; C213 7.03 12.51 17.73; C214 8.11 13.43 17.73; C215 7.85 14.82 17.85; H216 7.04 18.68 18.90; H217 7.52 17.24 19.81; H218 8.30 17.65 18.27; H219 6.18 17.22 17.06; H220 5.31 16.98 18.56; H221 4.43 14.83 18.03; H222 4.85 12.35 17.90; H223 7.20 11.45 17.59; H224 9.13 13.07 17.66; H225 8.70 15.50 17.92; C226 9.76 15.13 23.06; C227 9.32 15.09 21.60; C228 8.07 14.27 21.41; C229 6.78 14.85 21.56; C230 5.61 14.06 21.48; C231 5.70 12.66 21.25; C232 6.98 12.07 21.12; C233 8.14 12.87 21.22; H234 8.98 15.57 23.69; H235 9.96 14.13 23.44; H236 10.67 15.73 23.17; H237 10.11 14.67 20.98; H238 9.14 16.10 21.23; H239 6.70 15.92 21.70; H240 4.64 14.53 21.56; H241 4.80 12.06 21.19; H242 7.06 11.01 20.93; H243 9.11 12.41 21.08"}, "reactions": [{"sort": "loss of its PhEt to the gas", "equation": "Mo(PhEt)₂ → Mo(PhEt)* + PhEt", "reacting_bonds": {"where_the_path's_search_began": "at a F atom bonded to one Al", "bonds_to_form": ["Mo207–F203"], "bonds_to_break": ["Mo207–C228", "Mo207–C229", "Mo207–C230", "Mo207–C231", "Mo207–C232", "Mo207–C233"]}, "outcome": "One saddle was found on the path.", "doubts": ["Some of these results are doubtful; see the notes after them."], "values": [{"quantity": "barrier, from the bound molecule to the highest saddle", "eV": {"r²SCAN+rVV10": 2.33, "HSE06-D3(BJ)": 2.54, "optB88-vdW": 2.05, "rev-vdW-DF2": 2.23}, "agreement": "The slab's 4 methods with dispersion span 0.49 eV, or 21% of r²SCAN+rVV10's value."}, {"quantity": "energy of the highest saddle, from the reactants apart", "eV": {"r²SCAN+rVV10": 1.03, "HSE06-D3(BJ)": 1.14, "optB88-vdW": 0.62, "rev-vdW-DF2": 1.07}, "agreement": "The slab's 4 methods with dispersion agree on the sign, and span 0.52 eV, or 50% of r²SCAN+rVV10's value."}, {"quantity": "reaction energy with all the products on the surface, from the reactants apart", "eV": {"r²SCAN+rVV10": 1.01, "HSE06-D3(BJ)": 1.03, "optB88-vdW": 0.59, "rev-vdW-DF2": 1.04}, "agreement": "The slab's 4 methods with dispersion agree on the sign, and span 0.45 eV, or 45% of r²SCAN+rVV10's value."}, {"quantity": "reaction energy with the by-product in the gas, from the reactants apart", "eV": {"r²SCAN+rVV10": 1.68, "HSE06-D3(BJ)": 1.71, "optB88-vdW": 1.34, "rev-vdW-DF2": 1.58}, "agreement": "The slab's 4 methods with dispersion agree on the sign, and span 0.37 eV, or 22% of r²SCAN+rVV10's value."}, {"quantity": "desorption energy of the by-product, which includes the surface's relaxation afterwards, with no barrier searched for", "eV": {"r²SCAN+rVV10": 0.67, "HSE06-D3(BJ)": 0.68, "optB88-vdW": 0.75, "rev-vdW-DF2": 0.54}, "agreement": "The slab's 4 methods with dispersion agree on the sign, and span 0.21 eV, or 31% of r²SCAN+rVV10's value."}], "notes": ["Where two minima follow each other on the path, the saddle between them wasn't located. They can differ in conformation or in bonding.", "HSE06-D3(BJ)'s values are less sure, since the program warned of the saddle, the path's end and the surface after the step (gap may close)."], "states": [{"state": "the path's start", "is": "a minimum", "energy_eV": -0.87, "lengths_Å": {"Mo207–F203": 4.4, "Mo207–C228": 2.29, "Mo207–C229": 2.28, "Mo207–C230": 2.28, "Mo207–C231": 2.29, "Mo207–C232": 2.28, "Mo207–C233": 2.28}, "bonded_neighbours_Å": {"F203": "Al150 1.66", "Mo207": "12 C at 2.26 to 2.29", "C228": "C233 1.42, C229 1.42, C227 1.50, Mo207 2.29", "C229": "H239 1.08, C230 1.42, C228 1.42, Mo207 2.28", "C230": "H240 1.08, C231 1.41, C229 1.42, Mo207 2.28", "C231": "H241 1.08, C230 1.41, C232 1.42, Mo207 2.29", "C232": "H242 1.08, C231 1.42, C233 1.42, Mo207 2.28", "C233": "H243 1.08, C232 1.42, C228 1.42, Mo207 2.28"}, "bader_charges_e": {"F203": -0.89, "Mo207": 1.1, "C228": -0.1, "C229": -0.12, "C230": -0.1, "C231": -0.1, "C232": -0.12, "C233": -0.13, "sum over the atoms from the gas": 0.28}, "gap_eV": {"r²SCAN+rVV10": 0.05, "HSE06-D3(BJ)": 0.05}, "dipole_e_Å": -1.7}, {"state": "intermediate 1", "is": "a minimum", "energy_eV": 0.57, "lengths_Å": {"Mo207–F203": 2.34, "Mo207–C228": 3.64, "Mo207–C229": 2.93, "Mo207–C230": 2.17, "Mo207–C231": 2.3, "Mo207–C232": 3.22, "Mo207–C233": 3.76}}, {"state": "the saddle", "is": "a saddle", "energy_eV": 1.03, "lengths_Å": {"Mo207–F203": 2.23, "Mo207–C228": 3.73, "Mo207–C229": 2.85, "Mo207–C230": 2.57, "Mo207–C231": 3.25, "Mo207–C232": 4.0, "Mo207–C233": 4.21}, "angles_deg": {"C228–Mo207–F203": 84, "C229–Mo207–F203": 68, "C230–Mo207–F203": 77, "C231–Mo207–F203": 101, "C232–Mo207–F203": 109, "C233–Mo207–F203": 101}, "imaginary_wavenumber_per_cm": 33, "bonded_neighbours_Å": {"F203": "Al150 1.70, Mo207 2.23", "Mo207": "C210 2.16, C214 2.19, C215 2.19, C211 2.20, C212 2.20, C213 2.22, C230 2.57, F203 2.23", "C228": "C233 1.39, C229 1.40, C227 1.50", "C229": "H239 1.08, C230 1.40, C228 1.40", "C230": "H240 1.09, C229 1.40, C231 1.41, Mo207 2.57", "C231": "H241 1.08, C232 1.38, C230 1.41", "C232": "H242 1.08, C231 1.38, C233 1.40", "C233": "H243 1.09, C228 1.39, C232 1.40"}, "bader_charges_e": {"F203": -0.88, "Mo207": 1.27, "C228": 0.0, "C229": -0.06, "C230": -0.13, "C231": 0.0, "C232": -0.01, "C233": -0.03}, "moments_muB": {"cell": 0.0, "Mo207": -0.65}, "gap_eV": {"r²SCAN+rVV10": 0.02, "HSE06-D3(BJ)": 0.06}, "dipole_e_Å": -1.65, "other_bonds_since_the_reactants": "Al168–F200 parted"}, {"state": "the path's end", "is": "a minimum", "energy_eV": 1.01, "lengths_Å": {"Mo207–F203": 2.21, "Mo207–C228": 4.15, "Mo207–C229": 3.21, "Mo207–C230": 2.73, "Mo207–C231": 3.42, "Mo207–C232": 4.3, "Mo207–C233": 4.6}, "bonded_neighbours_Å": {"F203": "Al150 1.70, Mo207 2.21", "Mo207": "C210 2.16, C211 2.18, C212 2.19, C214 2.19, C215 2.20, C213 2.21, F203 2.21, O137 2.37", "C228": "C233 1.39, C229 1.40, C227 1.50", "C229": "H239 1.08, C230 1.39, C228 1.40", "C230": "H240 1.09, C229 1.39, C231 1.40", "C231": "H241 1.08, C232 1.39, C230 1.40", "C232": "H242 1.08, C231 1.39, C233 1.39", "C233": "H243 1.09, C228 1.39, C232 1.39"}, "bader_charges_e": {"F203": -0.88, "Mo207": 1.32, "C228": 0.0, "C229": -0.03, "C230": -0.1, "C231": 0.01, "C232": -0.01, "C233": -0.03}, "moments_muB": {"cell": 0.0, "Mo207": -0.81}, "gap_eV": {"r²SCAN+rVV10": 0.02, "HSE06-D3(BJ)": 0.17}, "dipole_e_Å": -1.46, "other_bonds_since_the_reactants": "O137–Mo207 formed, and Al168–F200 parted"}, {"state": "the surface after the step", "is": "a minimum", "lengths_Å": {"Mo207–F203": 2.19}, "bonded_neighbours_Å": {"F203": "Al150 1.72, Mo207 2.19", "Mo207": "C210 2.17, C211 2.17, C214 2.19, C213 2.19, C212 2.21, C215 2.21, F203 2.19, O137 2.22"}, "bader_charges_e": {"F203": -0.87, "Mo207": 1.24}, "moments_muB": {"cell": 0.0, "Mo207": 0.68}, "gap_eV": {"r²SCAN+rVV10": 0.03, "HSE06-D3(BJ)": 0.09}, "dipole_e_Å": -1.92, "other_bonds_since_the_reactants": "O137–Mo207 formed, and Al168–F200 parted"}, {"state": "the leaving gas", "is": "a molecule of C₈H₁₀", "bonded_neighbours_Å": {"C228": "C229 1.39, C233 1.39, C227 1.50", "C229": "H239 1.09, C230 1.39, C228 1.39", "C230": "H240 1.08, C229 1.39, C231 1.39", "C231": "H241 1.08, C230 1.39, C232 1.39", "C232": "H242 1.08, C233 1.39, C231 1.39", "C233": "H243 1.09, C232 1.39, C228 1.39"}, "bader_charges_e": {"C228": -0.01, "C229": -0.03, "C230": -0.01, "C231": -0.01, "C232": -0.01, "C233": -0.03}, "homo_lumo_gap_eV": {"r²SCAN+rVV10": 5.24, "HSE06-D3(BJ)": 5.97}}], "vibrations_at_its_top": {"method": "r²SCAN+rVV10, harmonic, with imaginary wavenumbers written as negative", "moving_atoms": "C16H20FMo", "zero_point_energy_less_the_reactants_eV": 0.02, "wavenumbers_per_cm": [3217, 3193, 3181, 3180, 3174, 3173, 3172, 3166, 3146, 3138, 3106, 3103, 3100, 3100, 3059, 3055, 3024, 3023, 3009, 3005, 1611, 1605, 1508, 1501, 1500, 1495, 1493, 1485, 1480, 1478, 1477, 1460, 1443, 1433, 1405, 1403, 1397, 1376, 1355, 1336, 1333, 1307, 1274, 1258, 1224, 1204, 1196, 1175, 1141, 1122, 1118, 1084, 1080, 1070, 1052, 1046, 1012, 1011, 1008, 991, 990, 975, 971, 940, 908, 876, 827, 826, 806, 797, 793, 785, 778, 767, 760, 746, 690, 648, 633, 625, 594, 564, 557, 504, 483, 461, 424, 416, 405, 378, 370, 325, 306, 266, 240, 229, 204, 197, 178, 154, 148, 125, 99, 90, 85, 79, 69, 52, 47, 39, 29, 28, 21, -30]}, "positions_Å": {"the saddle": "Al150 9.85 6.22 16.13; F203 8.98 4.80 16.48; Mo207 8.07 3.04 17.50; C208 12.28 2.88 19.35; C209 11.13 3.53 18.58; C210 9.86 2.73 18.65; C211 9.69 1.59 17.80; C212 8.44 0.89 17.80; C213 7.38 1.28 18.65; C214 7.58 2.38 19.53; C215 8.82 3.07 19.56; H216 13.18 3.49 19.28; H217 12.03 2.75 20.40; H218 12.52 1.90 18.93; H219 11.41 3.66 17.53; H220 10.93 4.54 18.98; H221 10.51 1.27 17.16; H222 8.29 0.08 17.10; H223 6.42 0.79 18.59; H224 6.75 2.75 20.11; H225 8.93 3.96 20.18; C226 7.15 7.98 20.34; C227 7.34 6.49 20.65; C228 6.55 5.61 19.73; C229 6.93 5.50 18.39; C230 6.17 4.77 17.47; C231 5.02 4.08 17.92; C232 4.65 4.17 19.25; C233 5.40 4.95 20.14; H234 7.73 8.59 21.03; H235 7.48 8.21 19.33; H236 6.10 8.26 20.43; H237 7.06 6.28 21.69; H238 8.41 6.25 20.56; H239 7.77 6.10 18.05; H240 6.33 4.90 16.41; H241 4.41 3.53 17.22; H242 3.76 3.66 19.60; H243 5.08 5.03 21.18", "the surface after the step": "Al150 9.80 6.24 16.13; F203 8.81 4.89 16.52; Mo207 8.14 2.90 17.10; C208 11.60 2.62 20.14; C209 10.88 3.17 18.91; C210 9.52 2.57 18.74; C211 9.36 1.35 18.01; C212 8.07 0.80 17.78; C213 6.91 1.48 18.24; C214 7.06 2.69 18.99; C215 8.36 3.19 19.28; H216 12.59 3.06 20.25; H217 11.04 2.83 21.05; H218 11.72 1.54 20.07; H219 11.48 2.98 18.02; H220 10.79 4.26 19.00; H221 10.24 0.85 17.61; H222 7.97 -0.10 17.19; H223 5.92 1.12 17.98; H224 6.19 3.25 19.29; H225 8.45 4.16 19.77"}, "notes_on_the_results": {"doubts": ["Mo207–C228, Mo207–C229, Mo207–C232 and Mo207–C233 parted between the path's start and intermediate 1, where no saddle was located, so the saddles given are those of other parts of the step.", "Intermediate 1 lies 1.44 eV above the path's start. No path up to it was converged, so a higher saddle may lie there.", "The relaxation of the arriving gas ran out of steps, with a largest force of 0.07 eV/Å.", "The single point of the surface after the step has a force of 0.10 eV/Å, where the run that made its structure had 0.03."]}}], "rates": {"about": "Rates are by transition-state theory, from each named method's energies on r²SCAN+rVV10's structures, with a value for each temperature. The spread is the range of the methods' logarithms. rev-vdW-DF2 and optB88-vdW are close kin, so their agreement shows little. Gases are ideal, with their translation, rigid rotation, symmetry number and spin. Calculated vibrations are r²SCAN+rVV10's harmonic ones, of the whole molecule and of the surface's light atoms that it engages. A small imaginary one counts as real, and any under 50 cm⁻¹ is raised to that. Every site is taken to cover 0.2 nm², to match the calculated one, to ignore its neighbours and to trap each molecule that strikes it while it's empty. Desorption follows from that by detailed balance. “At once” marks a constant over kT/h, about 10¹³ s⁻¹, where this theory fails and no spread is given. A reaction's rate is how fast an unreacted site is converted for good, if that were its only reaction. A product can fall back until its by-product leaves, or until a further step uses it up, which is assumed to take a second. Only the time that a site spends unreacted is counted, so a rate can exceed that step's. The rate includes the wait for a molecule, so it can't exceed the collisions, and methods that all reach that limit may still differ on the barrier. Tunnelling, other conformers and a weakly bound molecule's free gliding are left out, so the spread isn't the whole error. These are single steps on an ideal face, and not rates of growth.", "celsius": [150, 250, 350, 450], "gas_pressure_Pa": 10, "log10_collisions_with_a_site_per_second": [4.2, 4.1, 4.1, 4.0], "the_whole_molecule": {"vibrations": "calculated", "entropy_of_adsorption_J_per_mol_K_at_250_C_and_1_bar": -199, "desorption": {"log10_prefactor_per_second_at_250_C": 18.3, "arrhenius_activation_energy_eV_at_250_C": {"r²SCAN+rVV10": 1.17, "rev-vdW-DF2": 1.03, "optB88-vdW": 1.3, "HSE06-D3(BJ)": 1.28}, "log10_rate_constant_per_second": {"r²SCAN+rVV10": [4.3, 7.0, 8.8, 10.1], "rev-vdW-DF2": [6.0, 8.4, 9.9, 11.1], "optB88-vdW": [2.8, 5.8, 7.8, 9.2], "HSE06-D3(BJ)": [3.1, 6.0, 8.0, 9.4], "spread": [3.2, 2.6, 2.1, 1.9]}}, "log10_share_of_sites_taken_if_it_did_not_react": {"r²SCAN+rVV10": [-0.4, -2.9, -4.7, -6.1], "rev-vdW-DF2": [-1.8, -4.2, -5.9, -7.0], "optB88-vdW": [0.0, -1.7, -3.7, -5.2], "HSE06-D3(BJ)": [0.0, -1.9, -3.9, -5.3], "spread": [1.8, 2.5, 2.2, 1.8]}}, "reactions": [{"equation": "Mo(PhEt)₂ → Mo(PhEt)* + PhEt", "vibrations": "calculated", "over_its_transition_state_from_the_bound_molecule": {"log10_prefactor_per_second_at_250_C": 13.7, "arrhenius_activation_energy_eV_at_250_C": {"r²SCAN+rVV10": 2.33, "rev-vdW-DF2": 2.24, "optB88-vdW": 2.06, "HSE06-D3(BJ)": 2.55}, "log10_rate_constant_per_second": {"r²SCAN+rVV10": [-14.1, -8.8, -5.2, -2.6], "rev-vdW-DF2": [-13.0, -7.9, -4.4, -1.9], "optB88-vdW": [-10.8, -6.1, -2.9, -0.6], "HSE06-D3(BJ)": [-16.7, -10.9, -6.9, -4.1], "spread": [5.9, 4.8, 4.0, 3.5]}}, "log10_reverse_rate_constant_per_second": {"r²SCAN+rVV10": [11.8, 11.8, 11.9, 11.9], "rev-vdW-DF2": [11.7, 11.7, 11.8, 11.8], "optB88-vdW": [11.7, 11.8, 11.8, 11.8], "HSE06-D3(BJ)": [10.7, 10.9, 11.1, 11.2], "spread": [1.1, 0.9, 0.8, 0.7]}, "desorption_of_its_by_product": {"log10_prefactor_per_second_at_250_C": 17.3, "arrhenius_activation_energy_eV_at_250_C": {"r²SCAN+rVV10": 0.56, "optB88-vdW": 0.64, "HSE06-D3(BJ)": 0.57}, "log10_rate_constant_per_second": {"r²SCAN+rVV10": [10.6, 11.9, 12.7, "at once"], "rev-vdW-DF2": [12.1, "at once", "at once", "at once"], "optB88-vdW": [9.6, 11.1, 12.1, 12.7], "HSE06-D3(BJ)": [10.4, 11.7, 12.6, "at once"], "spread": [2.5, null, null, null]}}, "log10_chance_that_a_colliding_molecule_reacts_before_it_leaves": {"r²SCAN+rVV10": [-19.7, -16.1, -14.1, -12.7], "rev-vdW-DF2": [-19.1, -16.2, -14.3, -13.0], "optB88-vdW": [-15.7, -12.6, -10.9, -9.9], "HSE06-D3(BJ)": [-20.3, -17.0, -14.9, -13.5], "spread": [4.6, 4.4, 4.0, 3.6]}, "log10_rate_per_site_per_second": {"r²SCAN+rVV10": [-15.8, -12.0, -10.0, -8.6], "rev-vdW-DF2": [-14.9, -12.1, -10.3, -8.9], "optB88-vdW": [-12.9, -8.5, -6.8, -5.8], "HSE06-D3(BJ)": [-17.2, -12.9, -10.9, -9.4], "spread": [4.3, 4.4, 4.1, 3.6]}}]}, "notes_on_the_results": {"doubts": ["The relaxation of the free molecule ran out of steps, with a largest force of 0.07 eV/Å."]}, "run_times": ["placing of the adsorbate's starts, by geometry alone: 7 s on 4 vCPUs (AMD EPYC).", "relaxations with a learned potential, and not DFT, 2 runs (243 atoms): 2 to 75 s each on one shared H100.", "anneals by molecular dynamics, and relaxations with a learned potential, and not DFT, 2 runs (225 to 243 atoms): 33 to 57 s each on one shared H100.", "search for poses with the learned potential PET-MAD-S 1.6.0 and D3 (243 atoms): 5,680 s on 16 vCPUs (AMD EPYC).", "r²SCAN+rVV10 relaxation, with the learned potential PET-MAD choosing the steps, 11 runs (206 to 243 atoms): 159 to 3,759 s each on 16 vCPUs (AMD EPYC, Intel Xeon).", "r²SCAN+rVV10 single point, with a search for lower electronic states, 11 runs (206 to 243 atoms): 148 to 2,275 s each on 16 vCPUs (AMD EPYC, Intel Xeon).", "r²SCAN+rVV10 relaxation of a molecule in the DFT code, with the learned potential PET-MAD choosing the steps, 2 runs (37 atoms): 613 to 726 s each on 16 vCPUs (AMD EPYC, Intel Xeon).", "r²SCAN+rVV10 single point of a molecule in the DFT code, with a search for lower electronic states (37 atoms): 71 s on 16 vCPUs (AMD EPYC).", "search for the step's paths with the learned potential PET-MAD and D3(BJ) (243 atoms): 26,594 s on 16 vCPUs (AMD EPYC).", "first guesses at the step's saddles with the learned potential PET-MAD and D3(BJ) (243 atoms): 771 s on 16 vCPUs (Intel Xeon).", "searches for saddles and their ends with a learned potential, and not DFT, 3 runs (243 atoms): 69 to 597 s each on one shared H100.", "turning groups about their bonds, with no energies: 3 s on 4 vCPUs (AMD EPYC).", "checks of the proposed structures with the learned potential PET-MAD and D3(BJ) (243 atoms): 1,789 s on 8 vCPUs (AMD EPYC).", "r²SCAN+rVV10 search for saddles and their ends in the DFT code, with the learned potential PET-MAD choosing the steps, 2 runs (243 atoms): 7,064 to 40,656 s each on 32 vCPUs (AMD EPYC, Intel Xeon).", "r²SCAN+rVV10 relaxation of a molecule in the DFT code, with the learned potential PET-MAD choosing the steps (18 atoms): 46 s on 8 vCPUs (Intel Xeon).", "r²SCAN+rVV10 single point of a molecule in the DFT code, with a search for lower electronic states (18 atoms): 50 s on 8 vCPUs (AMD EPYC).", "rev-vdW-DF2 single point of a molecule in the DFT code, with a search for lower electronic states (37 atoms): 46 s on 16 vCPUs (Intel Xeon).", "optB88-vdW single point of a molecule in the DFT code, with a search for lower electronic states (37 atoms): 31 s on 16 vCPUs (AMD EPYC).", "HSE06-D3(BJ) single point of a molecule in the DFT code, with a search for lower electronic states (37 atoms): 76 s on 16 vCPUs (AMD EPYC).", "rev-vdW-DF2 single point of a molecule in the DFT code, with a search for lower electronic states (18 atoms): 37 s on 8 vCPUs (Intel Xeon).", "optB88-vdW single point of a molecule in the DFT code, with a search for lower electronic states (18 atoms): 37 s on 8 vCPUs (Intel Xeon).", "HSE06-D3(BJ) single point of a molecule in the DFT code, with a search for lower electronic states (18 atoms): 45 s on 8 vCPUs (Intel Xeon).", "rev-vdW-DF2 single point, with a search for lower electronic states, 2 runs (206 to 243 atoms): 154 to 288 s each on 16 vCPUs (AMD EPYC, Intel Xeon).", "optB88-vdW single point, with a search for lower electronic states, 2 runs (206 to 243 atoms): 132 to 330 s each on 16 vCPUs (AMD EPYC, Intel Xeon).", "HSE06-D3(BJ) single point, with a search for lower electronic states, 2 runs (206 to 243 atoms): 691 to 752 s each on 16 vCPUs (AMD EPYC, Intel Xeon).", "rev-vdW-DF2 single points on 4 structures in the DFT code, with a search for lower electronic states (243 atoms): 4,257 s on 16 vCPUs (Intel Xeon).", "optB88-vdW single points on 4 structures in the DFT code, with a search for lower electronic states (243 atoms): 1,651 s on 16 vCPUs (AMD EPYC).", "HSE06-D3(BJ) single points on 4 structures in the DFT code, with a search for lower electronic states (243 atoms): 4,452 s on 32 vCPUs (AMD EPYC).", "r²SCAN+rVV10 force constants by finite differences in the DFT code, 8 runs (37 to 243 atoms): 233 to 6,604 s each on 16 vCPUs (AMD EPYC).", "a run of the DFT code that needed more memory, 6 runs (243 atoms): 577 to 932 s each on 16 vCPUs (AMD EPYC).", "r²SCAN+rVV10 force constants by finite differences in the DFT code, 6 runs (243 atoms): 2,020 to 7,612 s each on 32 vCPUs (AMD EPYC, Intel Xeon).", "r²SCAN+rVV10 force constants by finite differences in the DFT code (18 atoms): 983 s on 8 vCPUs (Intel Xeon)."]}